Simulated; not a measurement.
{"formula": "NiRhGaAl", "space_group": "Pmmm", "property": "relaxed structure and formation energy", "method": {"name": "r²SCAN", "program": "dft", "known_error": "On alloys and other crystals with few anions or none in our tests, it missed measured formation enthalpies by 0.05 eV per atom and volumes by 1.5% on average. Its competing phases and elements may have used any of our builds. Put on one zero, their energies agreed within 0.13 meV per atom in nine of ten, but about one magnetic run in fifty ended in another state."}, "notes": ["A learned potential took the relaxation's first steps, and DFT finished it. No distortion of lower symmetry was looked for, except any that an order of spins or orbitals brings, so the crystal may be unstable against one.", "The hull is built from a list of measured and predicted phases of these elements, in the same method. Most of those were relaxed by a learned potential and then loosely by DFT, which in a few left the potential's cell as it was.", "In our tests the cohesive energies of 22 transition metals missed by 0.4 eV per atom on average, and a compound carries its elements' errors in proportion.", "The states at the Fermi level are averaged over about 0.1 eV.", "Our list of phases has no other structure of this formula, so none was compared."], "values": {"formation_energy_eV_per_atom": -0.684, "energy_above_hull_meV_per_atom": 100, "cohesive_energy_eV_per_atom": 4.82, "band_gap_eV": 0.0, "states_at_fermi_level_per_eV_per_atom": 0.42, "unenhanced_sommerfeld_coefficient_mJ_per_K2_per_mol_of_atoms": 0.98, "density_g_per_cm3": 8.43, "volume_Å3_per_atom": 12.73, "magnetic_order": "none", "dimensions_of_bonding": 3, "is_polar": false, "nearest_neighbours_Å": {"Ni–Ga": 2.55, "Rh–Al": 2.55}, "neighbours": {"Ni": "4 Ga at 2.55 Å, 4 Al at 2.57 Å and 4 Rh at 2.79 Å [cuboctahedron]", "Rh": "4 Al at 2.55 Å, 4 Ga at 2.57 Å and 4 Ni at 2.79 Å [cuboctahedron]", "Ga": "4 Ni at 2.55 Å, 4 Rh at 2.57 Å and 4 Al at 2.79 Å [cuboctahedron]", "Al": "4 Rh at 2.55 Å, 4 Ni at 2.57 Å and 4 Ga at 2.79 Å [cuboctahedron]"}, "shortest_distances_of_other_pairs_Å": {"Ni–Ni": 3.26, "Rh–Rh": 3.26, "Ga–Ga": 3.26, "Al–Al": 3.26}, "lowest_mixture_of_other_formulas": [{"formula": "RhAl", "space_group": "Pm-3m", "share_of_atoms": 0.5, "formation_energy_eV_per_atom": -1.167, "structure_is_from": "the Materials Project"}, {"formula": "NiGa", "space_group": "P6/mmm", "share_of_atoms": 0.5, "formation_energy_eV_per_atom": -0.402, "structure_is_by_analogy": true}], "energy_above_that_mixture_meV_per_atom": 100}, "structure": {"cell": {"a": 3.264, "b": 3.928, "c": 3.97}, "sites": [["Ni", "1a", 0, 0, 0], ["Rh", "1g", 0, 0.5, 0.5], ["Ga", "1f", 0.5, 0.5, 0], ["Al", "1d", 0.5, 0, 0.5]], "relaxed_in": "r²SCAN", "before_relaxation": {"source": "a calculated one from the Alexandria database", "space_group": "Pmmm", "cell": {"a": 3.266, "b": 3.989, "c": 4.039}, "sites": [["Ni", "1a", 0, 0, 0], ["Rh", "1g", 0, 0.5, 0.5], ["Ga", "1f", 0.5, 0.5, 0], ["Al", "1d", 0.5, 0, 0.5]]}}, "notes_on_the_results": {"notes": ["The formation energy is relative to ferromagnetic fcc Ni, fcc Rh, α-Ga and fcc Al.", "The NiGa in the mixture lies 41 meV per atom below a measured form, which is in space group Pm-3m (COD 1523760).", "No lower state came from starting with parallel or opposed spins."]}, "run_times": {"relaxation_and_ground_state": ["The learned potential PET-OMat, first guess at the structure, which DFT may not use (4 atoms): 12 s on 4 vCPUs (AMD EPYC).", "r²SCAN single point, 12 runs: from 8 s (4 atoms, 630 k-points, light settings) to 28 s (8 atoms, 300 k-points, spin-polarised, light settings) on 4 vCPUs (Intel Xeon), summing to 2.9 min.", "r²SCAN relaxation (4 atoms, 756 k-points, 7 steps): 23 s on 4 vCPUs (Intel Xeon).", "r²SCAN relaxation (4 atoms, 4,032 k-points, 4 steps): 15 s on 16 vCPUs (Intel Xeon).", "r²SCAN single point with band energies (4 atoms, 882 k-points, bands at 654 k-points): 34 s on 4 vCPUs (Intel Xeon).", "Together these used 20 vCPU-minutes."]}}